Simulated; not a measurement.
{"formula": "Tl2HfW3O12", "space_group": "R-3m", "property": "relaxed structure and formation energy", "method": {"name": "r²SCAN", "program": "our DFT code", "known_error": "On oxides and halides in our tests, it missed measured formation enthalpies by 0.07 eV per atom and volumes by 1% on average. Its competing phases and elements may have used any of our builds. Put on one zero, their energies agreed within 0.13 meV per atom in nine of ten, but about one magnetic run in fifty ended in another state."}, "notes": ["A learned potential took the relaxation's first steps, and DFT finished it. No distortion of lower symmetry was looked for, except any that an order of spins or orbitals brings, so the crystal may be unstable against one.", "The values with spin–orbit coupling rest on a further run, with no atom moved. All the others leave it out. In our tests on six compounds, our DFT code and VASP differed by 0.01 eV per atom on average in the coupling's effect on the formation energy.", "The hull is built from a list of measured and predicted phases of these elements, in the same method. Most of those were relaxed by a learned potential and then loosely by DFT, which in a few left the potential's cell as it was.", "In our tests the cohesive energies of 22 transition metals missed by 0.4 eV per atom on average, and a compound carries its elements' errors in proportion.", "Without spin–orbit coupling, which lowers free atoms of Tl, Pb, Bi and Po, the cohesive energy is too high.", "A label such as O1 counts that element's sites, in the structure's order.", "The formation energy is relative to hcp Tl, hcp Hf, bcc W and O₂ molecules.", "Our list of phases has no other structure of this formula, so none was compared.", "In a wide-gap oxide of Ti, V, Nb, Ta, Mo or W, the gap in r²SCAN is typically 0 to 15% below the measured edge of absorption, by our tests.", "With spin–orbit coupling a gap in r²SCAN is usually too narrow, so it needn't be nearer the real one than the gap without."], "structure": {"cell": {"a": 7.309, "c": 18.26}, "sites": [["Tl", "6c", 0, 0, 0.3408], ["Hf", "3a", 0, 0, 0], ["W", "9d", 0.5, 0, 0.5], ["O", "18h", 0.1214, 0.8786, 0.1843], ["O", "18h", 0.1327, 0.8673, 0.9338]], "relaxed_in": "r²SCAN", "before_relaxation": {"source": "a calculated one from the Alexandria database", "space_group": "R-3m", "cell": {"a": 7.427, "c": 18.451}, "sites": [["Tl", "6c", 0, 0, 0.3428], ["Hf", "3a", 0, 0, 0], ["W", "9d", 0.5, 0, 0.5], ["O", "18h", 0.1223, 0.8777, 0.1852], ["O", "18h", 0.1314, 0.8686, 0.9343]]}}, "values": {"formation_energy_eV_per_atom": -2.351, "energy_above_hull_meV_per_atom": 22, "cohesive_energy_eV_per_atom": 6.16, "band_gap_eV": 3.06, "gap_is_direct": false, "least_direct_gap_eV": 3.08, "density_g_per_cm3": 7.85, "volume_Å3_per_atom": 15.64, "magnetic_order": "none", "formation_energy_with_spin_orbit_eV_per_atom": -2.319, "band_gap_with_spin_orbit_eV": 2.89, "least_direct_gap_with_spin_orbit_eV": 3.02, "dimensions_of_bonding": 3, "is_polar": false, "nearest_neighbours_Å": {"W–O": 1.88, "Hf–O": 2.07, "Tl–O": 2.87}, "neighbours": {"Tl": "6 O (3 at 2.87 and 3 at 3.25 Å) [9 more O at 3.73 to 3.83 Å]", "Hf": "6 O at 2.07 Å [HfO₆ octahedron]", "W": "6 O (2 at 1.88 and 4 at 1.92 Å) [WO₆ octahedron]", "O1": "2 W at 1.92 Å (145° apart) and 1 Tl at 3.25 Å", "O2": "1 W at 1.88 Å, 1 Hf at 2.07 Å (W–O–Hf 139°) and 1 Tl at 2.87 Å"}, "shortest_distances_of_other_pairs_Å": {"W–W": 3.65, "Hf–W": 3.7, "Tl–W": 3.82}, "lowest_mixture_of_other_formulas": [{"formula": "Tl2W4O13", "space_group": "P1", "share_of_atoms": 0.528, "formation_energy_eV_per_atom": -2.138, "structure_is_by_analogy": true}, {"formula": "Tl2W2O7", "space_group": "P2_1/c", "share_of_atoms": 0.306, "formation_energy_eV_per_atom": -1.999, "structure_is_by_analogy": true}, {"formula": "HfO2", "space_group": "P2_1/c", "share_of_atoms": 0.167, "formation_energy_eV_per_atom": -3.802, "structure_is_from": "the Materials Project"}], "energy_above_that_mixture_meV_per_atom": 22}, "notes_on_the_results": {"notes": ["Through its 6 O, Tl shares faces with 3 W, and corners with 3 Hf. Through its 6 O, Hf shares corners with 6 Tl and 6 W. Through its 6 O, W shares faces with 2 Tl, and corners with 2 Hf and 4 W (W–O–W 145°).", "No moments survive from a start with parallel spins.", "The band gap is indirect, from a point near k = (0.2, 0.4, 1) to a point near k = (0.33, 0.33, 0). At their nearest, the two edges' k-points lie 0.12 Å⁻¹ apart. The least direct gap lies at a point near k = (0.35, 0.35, 0). Here k is in the reciprocal axes of the conventional cell."]}, "run_times": {"relaxation_and_ground_state": ["The learned potential PET-MAD, first guess at the structure, which DFT may not use (18 atoms): 11 s on 4 vCPUs (AMD EPYC).", "Our DFT code, r²SCAN single point, 2 runs (18 atoms): 9 s (50 k-points, spin-polarised) and 10 s (3×3×3 k-mesh) on 4 vCPUs (AMD EPYC).", "Our DFT code, r²SCAN relaxation (18 atoms, 50 k-points, 7 steps): 14 s on 4 vCPUs (AMD EPYC).", "Our DFT code, r²SCAN relaxation (18 atoms, 5×5×5 k-mesh, 2 steps): 6 s on 16 vCPUs (AMD EPYC).", "Our DFT code, r²SCAN single point with band energies, 3 runs (18 atoms, 50 k-points): from 12 s (bands at 8 k-points) to 18 s (bands at 33 k-points) on 4 vCPUs (AMD EPYC), summing to 43 s.", "Our DFT code, r²SCAN+SOC single point with band energies, 2 runs (18 atoms, 3×3×3 k-mesh): 7 s (with a search for the band edges over many further k-points) and 9 s (bands at 12 k-points) on 16 vCPUs (AMD EPYC).", "Together these used 12 vCPU-minutes."]}}